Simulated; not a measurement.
{"formula": "Zn2P2S6", "space_group": "C2/m", "property": "doping limits", "method": {"name": "r²SCAN+rVV10 supercells of the charged native defects, at one k-point, corrected for their size, and set against HSE06's band edges", "program": "VASP 6.6.1, with our DFT code for the band edges and the permittivity, and pydefect 0.10.1 for the correction", "known_error": "Where two crystals' limits differed by 0.75 eV or more, the one with the lower value had reached the higher measured carrier density in 26 of 26 p-type pairs, mostly against three oxides, and 36 of 47 n-type ones, and in wide gaps the limits can be too hopeful by 0.7 eV or more."}, "notes": ["The limits are from vacancies of Zn, P and S; the vacancy of a whole P₂S₆ group; interstitial Zn, P and S; the antisites Zn on P, Zn on S, P on Zn, P on S, S on Zn and S on P. Net charges are in brackets, with any spin. The elements' usual charges are no guide here, so each is taken with its electrons paired at growing charges of both signs, up to one that is too great for it, and beyond 4 only as far as its ions' full charges lead. Unpaired electrons are tried where one of those states has a level for them. A listed state needn't be the defect's stable one anywhere in the gap, and at a high charge may include carriers that the host traps beside it. A defect that rebuilds its bonds in a way that wasn't calculated may cost less, which would make a limit too hopeful. No group was calculated as an interstitial. The supercell has 50 atoms, and its images lie 10.2 Å apart. There, at one mean-value k-point, away from Γ, VASP relaxed 212 defect structures with PBEsol, and then, with r²SCAN+rVV10, each defect's best at each charge that it held. A relaxation stops, often at its first step in the second functional, once it is predicted to gain under 4 meV more in the first or 8 meV in the second, and that gain is counted. One that runs out of steps may have up to 50 meV left. The size correction (after Kumagai and Oba) uses a static permittivity of 5.0 to 18.0 by axis.", "A limit is the Fermi level at which the first of these native defects costs nothing, and says nothing of whether a dopant dissolves or is shallow.", "The remaining notes are on the crystal's structure and ground state.", "The gap in r²SCAN+rVV10 is typically 20 to 30% too narrow, by our tests."], "structure": {"cell": {"a": 5.946, "b": 10.297, "c": 6.758, "beta": 106.93}, "sites": [["Zn", "4g", 0, 0.1674, 0], ["P", "4i", 0.4434, 0, 0.8303], ["S", "4i", 0.2505, 0, 0.2462], ["S", "8j", 0.2474, 0.3345, 0.2474]], "relaxed_in": "r²SCAN+rVV10", "starting_structure": "a calculated one from the Materials Project"}, "values": {"host_band_gap_eV": 3.18, "p_type_limit_above_valence_band_eV": 0.37, "n_type_limit_below_conduction_band_eV": 1.63, "growth_for_these_limits": "the best for each doping"}, "ground_state": {"method": "r²SCAN+rVV10", "program": "our DFT code", "energy_above_hull_meV_per_atom": 0, "magnetic_order": "none"}, "notes_on_the_results": {"notes": ["Aligned by the mean electrostatic potential, HSE06's valence-band top lies 0.43 eV below r²SCAN+rVV10's, and its conduction-band bottom 0.21 eV above r²SCAN+rVV10's, whose gap is 2.54 eV with the supercell's settings. The chemical potentials are bounded by the crystal's competing phases, calculated in our DFT code with r²SCAN+rVV10 at 0 K. Any lower form of its own formula is ignored.", "p-type limit: 0.37 eV, counted from the valence-band top into the gap. With the Fermi level there, interstitial Zn (2+) costs nothing. This is in the growth that favours p-type doping most, with chemical potentials, counted from the elements at 0 K, of −1.69 eV for Zn, −0.14 eV for P and −0.27 eV for S, in equilibrium with solid Zn₃P₂S₈ from the Materials Project and solid Zn₄(P₂S₆)₃ from the Materials Project.", "In that growth, with the Fermi level at the valence-band top, the formation energies, in the order in which the donors would pin it, are −0.74 eV for interstitial Zn (2+), −0.36 eV for interstitial P (3+), −0.11 eV for P on Zn (+), −0.17 eV for P on Zn (2+, spin 1/2), −0.01 eV for P on Zn (3+), 0.31 eV for interstitial P (4+, spin 1/2), 0.28 eV for P on S (3+), 0.48 eV for interstitial P (5+), 0.29 eV for the S vacancy (2+), 0.38 eV for Zn on S (2+), 1.16 eV for P on S (4+, spin 1/2), 1.40 eV for the P₂S₆ vacancy (4+), 1.12 eV for interstitial S (3+, spin 1/2), 0.75 eV for interstitial P (2+, spin 1/2), 1.61 eV for interstitial S (4+), 0.88 eV for interstitial S (2+), 1.11 eV for P on S (2+, spin 1/2), 1.13 eV for S on Zn (2+), 0.78 eV for the P vacancy (+), 2.68 eV for S on P (3+), 0.97 eV for the S vacancy (+, spin 1/2), 1.21 eV for P on S (+), 1.47 eV for interstitial P (+), 1.53 eV for S on Zn (+, spin 1/2), 1.57 eV for interstitial S (+, spin 1/2), 1.64 eV for S on P (+), 5.85 eV for Zn on P (3+), 2.02 eV for Zn on P (+) and 2.15 eV for Zn on S (+, spin 1/2). Where a defect costs more at a greater charge, by these energies it never takes that charge with the Fermi level in the gap. For the P₂S₆ vacancy (2+) and P on S (5+) there is only a rough estimate from PBEsol, by which each would pin the Fermi level later. Interstitial Zn (2+) has 4 S at 2.29 to 2.34 Å.", "n-type limit: 1.63 eV, counted from the conduction-band bottom into the gap. With the Fermi level there, the Zn vacancy (2−) costs nothing. This is in the growth that favours n-type doping most, with chemical potentials, counted from the elements at 0 K, of −1.59 eV for Zn, 0.00 eV for P and −0.35 eV for S, in equilibrium with elemental P and solid ZnS from the Materials Project.", "In that growth, with the Fermi level at the conduction-band bottom, the formation energies, in the order in which the acceptors would pin it, are −3.25 eV for the Zn vacancy (2−), −3.70 eV for the Zn vacancy (4−), −1.18 eV for S on Zn (2−), −1.53 eV for Zn on P (3−), −0.47 eV for P on S (−), −0.93 eV for the S vacancy (2−), −1.82 eV for S on Zn (4−), −0.38 eV for the Zn vacancy (−, spin 1/2), −1.09 eV for P on Zn (3−), −1.05 eV for P on S (3−), −1.00 eV for the P vacancy (3−), −0.94 eV for S on Zn (3−, spin 1/2), −0.62 eV for P on S (2−, spin 1/2), −0.95 eV for P on Zn (4−, spin 1/2), −0.83 eV for the S vacancy (4−), −0.53 eV for the S vacancy (3−, spin 1/2), −0.63 eV for the P vacancy (4−, spin 1/2), −0.05 eV for Zn on P (2−, spin 1/2), −0.05 eV for the P vacancy (5−), −0.01 eV for P on Zn (2−, spin 1/2), −0.01 eV for Zn on S (4−), 0.42 eV for Zn on S (5−, spin 1/2), 0.34 eV for interstitial S (4−), 0.52 eV for S on P (4−, spin 1/2), 0.67 eV for S on P (5−), 0.47 eV for S on P (3−), 0.63 eV for Zn on S (3−, spin 1/2), 0.68 eV for interstitial P (3−), 0.69 eV for interstitial S (3−, spin 1/2), 0.47 eV for interstitial P (2−, spin 1/2), 0.25 eV for the S vacancy (−, spin 1/2), 0.52 eV for the P vacancy (2−, spin 1/2), 1.07 eV for interstitial P (4−, spin 1/2), 0.62 eV for Zn on S (2−), 0.69 eV for interstitial S (2−), 1.05 eV for the P₂S₆ vacancy (3−, spin 1/2), 0.49 eV for P on Zn (−), 1.13 eV for S on P (2−, spin 1/2), 0.66 eV for S on Zn (−, spin 1/2), 1.33 eV for the P₂S₆ vacancy (2−), 0.67 eV for interstitial P (−), 1.77 eV for interstitial Zn (2−), 0.99 eV for Zn on P (−), 1.45 eV for the P vacancy (−), 1.78 eV for S on P (−), 1.95 eV for interstitial S (−, spin 1/2), 2.52 eV for Zn on S (−, spin 1/2), 2.76 eV for interstitial Zn (−, spin 1/2) and 2.97 eV for the P₂S₆ vacancy (−, spin 1/2). Where a defect costs more at a greater charge, by these energies it never takes that charge with the Fermi level in the gap. For the P₂S₆ vacancy (4−), interstitial Zn (4−), a lower form of interstitial P (3−), a lower form of interstitial S (3−, spin 1/2), interstitial S (5−), a lower form of S on P (5−) and S on P (7−) there is only a rough estimate from PBEsol, by which each would pin the Fermi level later. Around the Zn vacancy (2−), its 6 nearest S (at first 2.55 Å away) move about 0.05 Å outwards.", "HSE06 often falls short in a gap this wide. DD-RSH-CAM, a hybrid whose exact exchange follows the crystal's screening in r²SCAN, puts the band edges 3.7 eV apart, by our DFT code and without spin–orbit coupling. With its edges in place of HSE06's, the same defects would give a p-type limit of 0.62 eV and an n-type limit of 1.90 eV. In our tests on four oxides and nitrides, published n-type limits lay within about 0.2 eV of DD-RSH-CAM's, and three p-type ones between the two hybrids'.", "The Zn vacancy (2+), the Zn vacancy (+), the P vacancy (3+), the P vacancy (2+), the S vacancy (4+), the S vacancy (3+), the P₂S₆ vacancy (3+), interstitial Zn (4+), interstitial Zn (3+), Zn on P (2+), Zn on S (4+), Zn on S (3+), P on S (7+), P on S (6+), S on Zn (4+), S on Zn (3+) and S on P (2+) are left out, since each doesn't hold that charge here, and takes electrons from the valence band or from distant atoms. The Zn vacancy (3−) is left out, since it doesn't hold that charge here, and gives electrons to the conduction band or to distant atoms. Whether a defect holds a charge was tested only in PBEsol or r²SCAN, so a state that is left out might be held with the Fermi level between r²SCAN's band edge and HSE06's. The p-type limit lies beyond r²SCAN's own band edge, so such a state could pin the Fermi level sooner. A hole or an electron in a wide orbital that is made of a band's own states is taken to move with that band's edge from r²SCAN to HSE06. The formation energies above include that change, which is 0.43 eV for the S vacancy (+, spin 1/2), 1.72 eV for Zn on P (3+), 0.43 eV for P on S (4+, spin 1/2) and 0.43 eV for the Zn vacancy (−, spin 1/2)."]}, "run_times": {"this_property": ["Our DFT code, r²SCAN single point, 2 runs (10 atoms): 4 s (48 k-points) and 12 s (192 k-points) on 4 vCPUs.", "Our DFT code, r²SCAN single point with band energies, 3 runs (10 atoms, 48 k-points): from 10 s (bands at 54 k-points) to 14 s (bands at 119 k-points) on 4 vCPUs, summing to 37 s.", "Our DFT code, HSE06 single point with band energies (10 atoms, 48 k-points, bands at 6 k-points): 75 s on 16 vCPUs (AMD EPYC).", "Our DFT code, r²SCAN single point with band energies (10 atoms, 100 k-points, bands at 4 k-points): 10 s on 4 vCPUs (AMD EPYC).", "Our DFT code, r²SCAN DFPT Γ-point phonons, permittivity and Born charges with their ground state (10 atoms, 84 k-points, further k-points of its own for the field's response): 5 s on one H100 GPU.", "pydefect, finite-size charge corrections, 291 runs: 2 to 4 s each on 4 vCPUs (AMD EPYC), summing to 17 min.", "Our DFT code, r²SCAN DFPT permittivity and Born charges with their ground state (10 atoms, 84 k-points, further k-points of its own for the field's response): 21 s on 16 vCPUs (AMD EPYC).", "Our DFT code, RPA@r²SCAN dielectric matrix at one q-point with its ground state (10 atoms, 3 k-points, 826 empty bands, 150 eV screening cutoff): 10 s on 16 vCPUs (AMD EPYC).", "Our DFT code, DD-RSH-CAM single point (10 atoms, 48 k-points): 54 s on 16 vCPUs (Intel Xeon).", "Our DFT code, DD-RSH-CAM's screened stand-in single point with band energies (10 atoms, 48 k-points, bands at 6 k-points): 73 s on 16 vCPUs (AMD EPYC).", "Its runs, timed or not, include those on the perfect crystal, and any on an element, but not those behind its hull of competing phases."]}}